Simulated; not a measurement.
{"formula": "Mg5Au", "space_group": "Cmcm", "property": "orbital make-up of the electronic states", "method": {"name": "r²SCAN, with Löwdin's projections of the states", "program": "our DFT code", "known_error": "In our tests on 61 crystals, our DFT code and VASP agreed within 0.05 eV on a centre and 1 point on a share nine times in ten, but another choice of orbitals often changes a share by 10 to 60% of itself, and typically moves a centre by 0.1 eV, or by 0.3 for an early metal's d and 0.7 for a metal's p."}, "notes": ["Our DFT code projects the states on free atoms' orbitals, made orthogonal by Löwdin's method, and our own script averages over energy, so counts and shares are approximate.", "A shell's centre is the mean energy of the middle 80% of its filled states, over all its element's atoms, and its marks are the means around their 10% and 90% points. Its count includes its share of the bonds, so a formally empty shell has one too.", "Energies are from the Fermi level, and states are counted down to −12 eV. A shell may have gaps between its marks, so its centre is a mean and needn't be a level. Weight in a distant band can pull a mark far out, and the centre too.", "Densities of states are of both spins, and are converged to about 5%, except beside narrow peaks and in dips. Those at the Fermi level are averaged over about 0.1 eV, so beside a steep edge they take in its tail.", "These states are calculated without spin–orbit coupling, which would split Au 5d."], "caution": "Some of these results are doubtful; see the notes after them.", "values": {"filled_shells": {"Au 5d": {"electrons_per_atom": 9.8, "centre_eV": -5.25, "lower_mark_eV": -5.8, "upper_mark_eV": -4.4}}, "states_at_the_fermi_level_per_eV_per_atom": 0.37, "mean_states_per_eV_per_atom_in_ranges_from_the_fermi_level": {"−1.5 to 0 eV": 0.36, "−0.3 to 0 eV": 0.38, "0 to 0.3 eV": 0.36, "0 to 1.5 eV": 0.35}, "shares_at_the_fermi_level_percent": {"Au 5d": 1, "the rest": 99}, "states_at_the_fermi_level_per_eV_per_atom_of_its_element": {"Au 5d": 0.031}}, "structure": {"cell": {"a": 3.386, "b": 17.095, "c": 8.802}, "sites": [["Mg", "4a", 0, 0, 0], ["Mg", "4c", 0, 0.3846, 0.25], ["Mg", "4c", 0, 0.5775, 0.25], ["Mg", "8f", 0, 0.1809, 0.0424], ["Au", "4c", 0, 0.7532, 0.25]], "relaxed_in": "r²SCAN", "starting_structure": "a calculated one from the Alexandria database"}, "ground_state": {"method": "r²SCAN", "program": "our DFT code", "energy_above_hull_meV_per_atom": 62, "magnetic_order": "none"}, "notes_on_the_results": {"notes": ["Within 1.5 eV of the Fermi level the density of states, per eV and atom and averaged over about 0.1 eV, is highest (0.39) at −0.75 eV. Within 1.5 eV of the Fermi level it is lowest (0.30) at +1.05 eV.", "The rest of the states lies in shells that aren't named, such as most elements' outer s, or in no orbital, as between the atoms. At the Fermi level it is so large that the named shells are a poor description. Most metals' empty p shells aren't projected on, so their neighbours' counts and shares take in part of that weight.", "The remaining notes are on the crystal's structure and ground state.", "The crystal's relaxation began in space group P2_1/m with 12 atoms in the primitive cell, and ended within 0.03 Å of the higher symmetry of space group Cmcm.", "Learned potentials relaxed some other structures of this formula and put them higher, and DFT didn't calculate them, so one may still be lower."]}, "run_times": {"this_property": ["Our DFT code, r²SCAN single point with density of states (12 atoms, 176 k-points, 1,280-point k-mesh for the density of states): 38 s on 16 vCPUs (AMD EPYC)."]}}